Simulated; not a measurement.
{"formula": "YCo12", "space_group": "I4/mmm", "property": "electric field gradients and quadrupole couplings", "method": {"name": "r²SCAN", "program": "dft", "known_error": "In our tests on 74 crystals, none a known magnet or with a U, 83 quadrupole couplings lay typically 10% from the measured ones, but small ones can be far off, and in four salts with nearly degenerate d orbitals Fe's Mössbauer splittings were mostly 1.6 to 3 times too large."}, "notes": ["The gradients are for atoms at rest. Vzz is the tensor's principal value of largest size. A coupling is the size of eQVzz/h, for the isotope's tabulated quadrupole moment Q (Stone, IAEA, INDC(NDS)-0833, 2021). A site's number counts its element's sites in the structure's order.", "The gradients are those of the magnetic state, whose order, uneven filling of the orbitals or slight distortion can give a site a gradient or an asymmetry that the structure's symmetry forbids. Where it makes a site's atoms differ, the largest is given. An NQR line leaves out the hyperfine field of that order, which would split it.", "The remaining notes are on the crystal's structure and ground state.", "r²SCAN puts the magnetic metals Cr, Fe and Co too low in energy beside many of their compounds, so one that has been made can seem unstable, most of all where that element is among its competing phases.", "r²SCAN can give a metal moments that are too large, or that the real one lacks, and can choose the wrong order."], "caution": "Some of these results are doubtful; see the notes after them.", "values": {"sites": {"Y": {"Vzz_1e21_V_per_m2": -0.69, "asymmetry": 0.0}, "Co1": {"Vzz_1e21_V_per_m2": -6.83, "asymmetry": 0.71, "Vzz_axis": "at 20° to its shortest bond (to Co)", "isotope": "59Co", "quadrupole_coupling_size_MHz": 69.4, "highest_NQR_line_MHz": 14.1}, "Co2": {"Vzz_1e21_V_per_m2": -4.53, "asymmetry": 0.97, "Vzz_axis": "at right angles to c", "isotope": "59Co", "quadrupole_coupling_size_MHz": 46.0, "highest_NQR_line_MHz": 8.87}, "Co3": {"Vzz_1e21_V_per_m2": -2.83, "asymmetry": 0.28, "Vzz_axis": "at right angles to c", "isotope": "59Co", "quadrupole_coupling_size_MHz": 28.7, "highest_NQR_line_MHz": 6.11}}}, "structure": {"cell": {"a": 8.25, "c": 4.615}, "sites": [["Y", "2a", 0, 0, 0], ["Co", "8f", 0.25, 0.25, 0.25], ["Co", "8i", 0.3603, 0, 0], ["Co", "8j", 0.2725, 0.5, 0]], "relaxed_in": "r²SCAN", "starting_structure": "a guess, made by putting other elements into another crystal's structure, and relaxing or resizing it with learned potentials"}, "ground_state": {"method": "r²SCAN", "program": "dft", "energy_above_hull_meV_per_atom": 14, "magnetic_order": "ferromagnetic"}, "notes_on_the_results": {"notes": ["By Löwdin's projections, Co1's d orbitals hold 7.75 electrons, and dxy + dx²−y² − (dxz + dyz)/2 − dz² is −0.12, with z along the axis of Vzz; Co2's d orbitals hold 7.75 electrons, and dxy + dx²−y² − (dxz + dyz)/2 − dz² is −0.07, with z along the axis of Vzz; Co3's d orbitals hold 7.78 electrons, and dxy + dx²−y² − (dxz + dyz)/2 − dz² is +0.06, with z along the axis of Vzz. These counts move charge from anions to cations, so they compare only between sites with like neighbours, and to about 0.03 electron. A positive imbalance makes Vzz more positive, but uneven p orbitals, which aren't counted, often outweigh it.", "At Y, a coarser mesh of k-points may change the gradient by up to a quarter, or by 0.04 × 10²¹ V/m² where it is small.", "Where the asymmetry is near 1, Vzz's sign and axis say little."]}, "run_times": {"this_property": ["r²SCAN single point with electric field gradients, 2 runs (13 atoms, spin-polarised): 43 s (648 k-points) and 67 s (1,215 k-points) on 16 vCPUs (AMD EPYC).", "r²SCAN single point (13 atoms, 648 k-points, spin-polarised): 47 s on 16 vCPUs (AMD EPYC).", "Together these used 42 vCPU-minutes."]}}